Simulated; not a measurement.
{"formula": "Ca2Ag3ZnAl4", "space_group": "P-4m2", "property": "relaxed structure and formation energy", "method": {"name": "r²SCAN", "program": "dft", "known_error": "On alloys and other crystals with few anions or none in our tests, it missed measured formation enthalpies by 0.05 eV per atom and volumes by 1.5% on average. Its competing phases and elements may have used any of our builds. Put on one zero, their energies agreed within 0.13 meV per atom in nine of ten, but about one magnetic run in fifty ended in another state."}, "notes": ["A learned potential took the relaxation's first steps, and DFT finished it. No distortion of lower symmetry was looked for, except any that an order of spins or orbitals brings, so the crystal may be unstable against one.", "The hull is built from a list of measured and predicted phases of these elements, in the same method. Most of those were relaxed by a learned potential and then loosely by DFT, which in a few left the potential's cell as it was.", "In our tests the cohesive energies of 22 transition metals missed by 0.4 eV per atom on average, and a compound carries its elements' errors in proportion.", "The states at the Fermi level are averaged over about 0.1 eV.", "A label such as Ag1 counts that element's sites, in the structure's order.", "The formation energy is relative to fcc Ca, fcc Ag, hcp Zn and fcc Al.", "Our list of phases has no other structure of this formula, so none was compared."], "values": {"formation_energy_eV_per_atom": -0.253, "energy_above_hull_meV_per_atom": 56, "cohesive_energy_eV_per_atom": 3.11, "band_gap_eV": 0.0, "states_at_fermi_level_per_eV_per_atom": 0.4, "unenhanced_sommerfeld_coefficient_mJ_per_K2_per_mol_of_atoms": 0.95, "density_g_per_cm3": 4.71, "volume_Å3_per_atom": 20.35, "magnetic_order": "none", "dimensions_of_bonding": 3, "is_polar": false, "nearest_neighbours_Å": {"Ag–Al": 2.56, "Zn–Al": 2.59, "Ca–Ag": 3.29}, "neighbours": {"Ca": "6 Ag (4 at 3.29 and 2 at 3.47 Å), 8 Al (4 at 3.29 and 4 at 3.53 Å) and 2 Zn at 3.47 Å", "Ag1": "4 Al at 2.59 Å, 4 Zn at 3.03 Å and 4 Ca at 3.47 Å [distorted cuboctahedron]", "Ag2": "5 Al (1 at 2.56 and 4 at 2.63 Å) and 4 Ca at 3.29 Å", "Zn": "4 Al at 2.59 Å, 4 Ag at 3.03 Å and 4 Ca at 3.47 Å [distorted cuboctahedron]", "Al1 and Al2": "4 Ag at 2.63 Å, 4 Al at 3.03 Å and 4 Ca at 3.53 Å [distorted cuboctahedron]", "Al3": "3 Ag (1 at 2.56 and 2 at 2.59 Å), 2 Zn at 2.59 Å and 4 Ca at 3.29 Å"}, "lowest_mixture_of_other_formulas": [{"formula": "CaAg2Al3", "space_group": "P6/mmm", "share_of_atoms": 0.45, "formation_energy_eV_per_atom": -0.302, "structure_is_from": "Alexandria"}, {"formula": "CaZn2Al2", "space_group": "I4/mmm", "share_of_atoms": 0.25, "formation_energy_eV_per_atom": -0.338, "structure_is_from": "the Materials Project"}, {"formula": "Ca2Ag3Al", "space_group": "P6_3/mmc", "share_of_atoms": 0.15, "formation_energy_eV_per_atom": -0.317, "structure_is_from": "Alexandria"}, {"formula": "CaAg3Al2", "space_group": "Cmmm", "share_of_atoms": 0.15, "formation_energy_eV_per_atom": -0.275, "structure_is_by_analogy": true}], "energy_above_that_mixture_meV_per_atom": 56}, "structure": {"cell": {"a": 4.287, "c": 11.069}, "sites": [["Ca", "2g", 0, 0.5, 0.2467], ["Ag", "1a", 0, 0, 0], ["Ag", "2g", 0, 0.5, 0.6379], ["Zn", "1b", 0.5, 0.5, 0], ["Al", "1c", 0.5, 0.5, 0.5], ["Al", "1d", 0, 0, 0.5], ["Al", "2g", 0, 0.5, 0.869]], "relaxed_in": "r²SCAN", "before_relaxation": {"source": "a calculated one from the Alexandria database", "space_group": "P-4m2", "cell": {"a": 4.266, "c": 11.382}, "sites": [["Ca", "2g", 0, 0.5, 0.2473], ["Ag", "1a", 0, 0, 0], ["Ag", "2g", 0, 0.5, 0.6405], ["Zn", "1b", 0.5, 0.5, 0], ["Al", "1c", 0.5, 0.5, 0.5], ["Al", "1d", 0, 0, 0.5], ["Al", "2g", 0, 0.5, 0.8662]]}}, "notes_on_the_results": {"notes": ["No lower state came from starting with parallel spins."]}, "run_times": {"relaxation_and_ground_state": ["The learned potential PET-MAD, first guess at the structure, which DFT may not use (10 atoms): 16 s on 4 vCPUs (AMD EPYC).", "r²SCAN single point, 5 runs (10 atoms): from 12 s (192 k-points, light settings) to 22 s (192 k-points, spin-polarised, light settings) on 4 vCPUs (AMD EPYC), summing to 81 s.", "r²SCAN relaxation, 2 runs (10 atoms): 9 s (196 k-points, 4 steps) and 14 s (432 k-points, 5 steps) on 16 vCPUs (AMD EPYC).", "r²SCAN single point with band energies (10 atoms, 256 k-points, bands at 121 k-points): 16 s on 16 vCPUs (AMD EPYC).", "Together these used 17 vCPU-minutes."]}}